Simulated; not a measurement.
{"formula": "GdFe6Ga6", "space_group": "Immm", "property": "magnetic ground state among collinear orders", "method": {"name": "r²SCAN", "program": "dft", "known_error": "On metals of V to Ni other than oxides and halides in our tests, it told rightly whether a magnet has a net moment or is an antiferromagnet in 82 of 96, made strong magnets' net moments 14% too large on average, and gave moments to 13 of 22 that have no magnetic order. Its competing phases and elements may have used one too. Put on one zero, their energies agreed within 0.13 meV per atom in nine of ten, but about one magnetic run in fifty ended in another state."}, "notes": ["The moments are spins alone, and a site's is that within a sphere whose radius is about 0.4 of its atom's shortest bond.", "A label such as Fe1 counts that element's sites, in the structure's order.", "The polarisation is averaged over about 0.1 eV.", "Moments that are too large can reverse the polarisation's sign, as they do in iron.", "In our tests r²SCAN made most magnetic metals' net moments too large, a few by over half. A weak moment can be several times too large, and even a large one may not be real."], "caution": "Some of these results are doubtful; see the notes after them.", "values": {"magnetic_order": "ferrimagnetic", "kind_of_order_is_decided_in_this_method": true, "net_moment_μB_per_formula_unit": 6.07, "magnetisation_T": 0.38, "site_moments_μB": {"Gd": -7.2, "Fe1": 2.49, "Fe2": 2.44, "Ga1": -0.05, "Ga2": -0.07, "Ga3": -0.08}, "spin_polarisation_at_fermi_level_percent": 45, "list_of_orders": [{"order": "the ground state's order (spins opposed in none of the Fe1–Fe2 pairs at 2.50 Å, none of the Fe1–Fe1 pairs at 4.17 Å, none of the Fe2–Fe2 pairs at 4.29 Å and all of the Fe1–Gd pairs at 3.26 Å)", "energy_meV_per_magnetic_atom": -30}, {"order": "parallel spins", "energy_meV_per_magnetic_atom": 0}, {"order": "spins opposed in none of the Fe1–Fe2 pairs at 2.50 Å, all of the Fe1–Fe1 pairs at 4.17 Å, all of the Fe2–Fe2 pairs at 4.29 Å and half of the Fe1–Gd pairs at 3.26 Å", "energy_meV_per_magnetic_atom": 6.6}, {"order": "spins opposed in all of the Fe1–Fe2 pairs at 2.50 Å, all of the Fe1–Fe1 pairs at 4.17 Å, all of the Fe2–Fe2 pairs at 4.29 Å and half of the Fe1–Gd pairs at 3.26 Å", "energy_meV_per_magnetic_atom": 238}]}, "measured": ["Measured on Gd0.076923Fe0.461538Ga0.461538 (alloy, Immm): saturation moment per atom 0.34 μB (5 K, SQUID)."], "structure": {"cell": {"a": 5.014, "b": 8.578, "c": 8.64}, "sites": [["Gd", "2a", 0, 0, 0], ["Fe", "4h", 0, 0.2583, 0.5], ["Fe", "8k", 0.25, 0.25, 0.25], ["Ga", "4g", 0, 0.3353, 0], ["Ga", "4i", 0, 0, 0.3466], ["Ga", "4j", 0.5, 0, 0.1901]], "relaxed_in": "r²SCAN", "starting_structure": "a calculated one from the Open Quantum Materials Database"}, "ground_state": {"method": "r²SCAN", "program": "dft", "energy_above_hull_meV_per_atom": 0}, "notes_on_the_results": {"notes": ["By their coarse meshes of k-points, the list's energies can be several meV off.", "Spins are parallel out to 2.51 Å, and opposed in all of the Fe1–Gd pairs at 3.25 Å and in all of the Fe2–Gd pairs at 3.29 Å.", "This is the lowest state found from 29 collinear starts. The list's distances and energies, per Gd or Fe atom, are from rougher runs with fewer k-points, on the structure relaxed from parallel spins. With the two compared states relaxed and with the full k-points, this state lies 32 meV per Gd or Fe atom below parallel spins. The list leaves out further states, from +90 up."]}}